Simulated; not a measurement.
{"formula": "CaTiSi2O7", "space_group": "C2", "property": "Bader charges", "method": {"name": "r²SCAN, with Bader's analysis of the density", "program": "our DFT code", "known_error": "In our tests on over 100 crystals, our DFT code's and VASP's mean charges of an element differed by 0.01 e in the median, and by about 0.3 e at most, in perchlorates, where our DFT code's match a calculation with all the electrons."}, "notes": ["Sites are numbered by element in the order of the structure's list, and are given only where an element's atoms differ by 0.05 e or more.", "A Bader charge is not an oxidation state: in a salt it's usually smaller, and in an alloy it also counts how the atoms share the space.", "Our own script averages the atoms' charges, and gives any maximum of the density on a bond between two like atoms of a non-metal or metalloid to those atoms.", "The remaining notes are on the crystal's structure and ground state.", "In a wide-gap oxide of Ti, V, Nb, Ta, Mo or W, the gap in r²SCAN is typically 0 to 15% below the measured edge of absorption, by our tests."], "structure": {"cell": {"a": 6.72, "b": 8.293, "c": 4.595, "beta": 100.71}, "sites": [["Ca", "2a", 0, 0, 0], ["Ti", "2a", 0, 0.602, 0], ["Si", "4c", 0.2143, 0.2764, 0.4229], ["O", "2b", 0, 0.2046, 0.5], ["O", "4c", 0.1246, 0.7859, 0.2725], ["O", "4c", 0.1714, 0.4449, 0.2384], ["O", "4c", 0.2207, 0.6378, 0.7932]], "relaxed_in": "r²SCAN", "starting_structure": "a calculated one from the Alexandria database"}, "values": {"mean_charges_e": {"Ca": 1.63, "Ti": 2.43, "Si": 3.32, "O": -1.53}, "charges_of_unlike_sites_e": {"O1": -1.69, "O2": -1.54, "O3": -1.49, "O4": -1.48}, "mean_basin_volumes_Å3": {"Ca": 11.7, "Ti": 7.0, "Si": 2.8, "O": 14.5}}, "ground_state": {"method": "r²SCAN", "program": "our DFT code", "energy_above_hull_meV_per_atom": 29, "magnetic_order": "none"}, "run_times": {"this_property": ["Our DFT code, r²SCAN single point with Bader charges (11 atoms, 324 k-points): 28 s on 4 vCPUs (AMD EPYC)."]}}